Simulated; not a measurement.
{"formula": "CuMnO2", "space_group": "C2/m", "property": "relaxed structure and ground state", "method": {"name": "AM05", "program": "VASP 6.6.1", "in_general": "The crystal is relaxed with density functional theory in VASP, a plane-wave PAW code, using AM05, a GGA functional, with spin. DFT starts from a learned potential's guess (PET-MAD or PET-OMat) where that lies near the starting structure, and from the starting structure too where the guess goes far. A few collinear magnetic orders are tried wherever a moment survives, and the relaxation keeps the starting symmetry unless such an order lowers it. All this is at 0 K, for perfectly ordered crystals, without zero-point energy, spin–orbit coupling, a Hubbard U or long-range dispersion forces. VASP gives the energies, forces and stresses, and our own optimiser moves the atoms and the cell, with the stress corrected for the finite cutoff."}, "structure": {"cell": {"a": 5.556, "b": 2.845, "c": 5.862, "beta": 103.71}, "sites": [["Cu", "2a", 0, 0, 0], ["Mn", "2d", 0, 0.5, 0.5], ["O", "4i", 0.0924, 0, 0.3197]], "relaxed_in": "AM05", "starting_structure": "a calculated one from the Materials Project", "before_relaxation": {"space_group": "C2/m", "cell": {"a": 5.575, "b": 2.893, "c": 5.875, "beta": 103.97}, "sites": [["Cu", "2a", 0, 0, 0], ["Mn", "2d", 0, 0.5, 0.5], ["O", "4i", 0.095, 0, 0.32]]}}, "values": {"volume_Å3_per_atom": 11.25, "density_g_per_cm3": 5.55, "band_gap_eV": 0.47, "least_direct_gap_eV": 0.71, "magnetic_order": "antiferromagnetic", "net_spin_moment_μB_per_formula_unit": 0.0, "largest_atomic_spin_moment_μB": 3.05}, "notes_on_the_results": {"notes": ["Relaxed CuMnO₂: space group C2/m, 4 atoms in the primitive cell, 11.25 Å³ per atom, 5.55 g/cm³", "Neighbours: Cu has 2 O at 1.82 Å (180° apart) and 2 Cu at 2.84 Å. Mn has 6 O (4 at 1.91 and 2 at 2.26 Å) [MnO₆ octahedron, uneven bonds, angles 84 to 96°]. O has 1 Cu at 1.82 Å and 3 Mn (2 at 1.91 and 1 at 2.26 Å). The shortest Mn–Mn distance is 2.84 Å and Cu–Mn 3.26 Å.", "Elemental O couldn't be calculated in AM05, so there is no formation energy.", "Magnetism: antiferromagnetic, with no net moment. Spins are opposed in all of the Mn–Mn pairs at 2.84 Å and in half at 3.12 Å. The spins form alternating (110) layers, 2.5 Å apart. The moments within atomic spheres, whose radii are about 0.4 of each atom's shortest bond and so grow with it, are Mn ±3.05, O ±0.04 μB.", "This is the lowest state found from 12 collinear starts. On the structure relaxed from parallel spins, rougher runs with fewer k-points give the states these energies in meV per Mn, by the share of Mn–Mn pairs that are opposed: this order (all at 2.88 Å, half at 3.14 Å, all at 5.59 Å and none at 5.84 Å), −94; all at 2.88 Å, half at 3.14 Å, all at 5.59 Å and all at 5.84 Å, −92; all at 2.88 Å, half at 3.14 Å, none at 5.59 Å and none at 5.84 Å, −89; all at 2.88 Å, half at 3.14 Å, none at 5.59 Å and all at 5.84 Å, −86; parallel, 0. With each relaxed and with the full k-points, this state lies 102 meV per Mn below parallel spins. The list leaves out further states, from −33 up. In the list, the state at 0 is a metal.", "This order strains the crystal by up to 0.5%, which is averaged out in the structure above.", "Band gap (AM05): 0.47 eV, indirect. The least direct gap is 0.71 eV. That is in the zone of the magnetic cell, which is twice as large as the crystal's primitive cell and folds its bands."]}, "run_times": {"this_calculation": ["VASP, AM05 single point, 18 runs (spin-polarised): from 17 s (4 atoms, 120 k-points, light settings) to 94 s (8 atoms, 240 k-points) on 16 vCPUs, summing to 12 min.", "VASP, AM05 single point, 3 runs (16 atoms, spin-polarised, light settings): from 1.7 min (75 k-points) to 3.5 min (98 k-points) on 32 vCPUs, summing to 7.1 min.", "The learned potential PET-OMat, finite-difference Hessian to precondition DFT's relaxation, 3 runs: from 7 s (8 atoms) to 10 s (4 atoms) on 4 vCPUs (AMD EPYC), summing to 25 s.", "VASP, AM05 relaxation, 3 runs (spin-polarised): from 1.9 min (4 atoms, 400 k-points, 5 steps) to 9.2 min (4 atoms, 2,400 k-points, 3 steps) on 16 vCPUs, summing to 13 min.", "VASP, AM05 single point with band energies (8 atoms, 240 k-points, bands at 812 k-points, spin-polarised): 6.6 min on 16 vCPUs (AMD EPYC).", "Together these used 12 vCPU-hours."]}}